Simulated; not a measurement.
{"formula": "ZrIn2", "space_group": "Cmmm", "property": "Bader charges", "method": {"name": "r²SCAN, with Bader's analysis of the density", "program": "our DFT code", "known_error": "In our tests on over 100 crystals, our DFT code's and VASP's mean charges of an element differed by 0.01 e in the median, and by about 0.3 e at most, in perchlorates, where our DFT code's match a calculation with all the electrons."}, "notes": ["Sites are numbered by element in the order of the structure's list, and are given only where an element's atoms differ by 0.05 e or more.", "A Bader charge is not an oxidation state: in a salt it's usually smaller, and in an alloy it also counts how the atoms share the space.", "Our own script averages the atoms' charges, and gives any maximum of the density on a bond between two like atoms of a non-metal or metalloid to those atoms.", "Electrons between the atoms, as in an electride, count as an atom's unless the density has a maximum there."], "structure": {"cell": {"a": 4.337, "b": 13.712, "c": 4.475}, "sites": [["Zr", "4i", 0, 0.3456, 0], ["In", "2a", 0, 0, 0], ["In", "2c", 0.5, 0, 0.5], ["In", "4j", 0, 0.1762, 0.5]], "relaxed_in": "r²SCAN", "starting_structure": "a calculated one from the Alexandria database"}, "values": {"mean_charges_e": {"Zr": 1.09, "In": -0.54}, "charges_of_unlike_sites_e": {"In1": -0.44, "In2": -0.46, "In3": -0.64}, "mean_basin_volumes_Å3": {"Zr": 17.9, "In": 24.3}}, "ground_state": {"method": "r²SCAN", "program": "our DFT code", "energy_above_hull_meV_per_atom": 0, "magnetic_order": "none"}, "run_times": {"this_property": ["Our DFT code, r²SCAN single point with Bader charges (6 atoms, 672 k-points): 23 s on 4 vCPUs (AMD EPYC)."]}}